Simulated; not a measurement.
{"material": "amorphous SiO₂/largely crystalline HfO₂ with an oxide layer of 50% Ta and 50% Zr, at 10.9×10¹⁴ cations/cm²", "family": "thinner and thicker dipole layers between amorphous silica and largely crystalline hafnia", "design": {"dopant": "Ta", "codopant": "Zr", "share": 50, "cations": 12}, "added_cations_1e14_per_cm2": {"Ta": 5.44, "Zr": 5.44}, "method": "Learned potentials made this structure. NEP89 quenched the two films, and PET-MAD relaxed them, and then, with every mass set to 25 u, melted the middle of the stack at 5000 K, held it at 3200 K for 4.5 ps, cooled it to 1400 K in 9 ps and then to 100 K, and relaxed it. r²SCAN at 500 eV (PAW, Γ point, dipole correction) then relaxed it for up to 12 steps, towards 0.12 eV/Å. Atoms tagged 0 stayed where the potentials put them, and those tagged 2 moved as one body. The undoped stacks' and crystalline oxides' values were calculated beforehand in the DFT code, with the same PAW files. A threshold shift is the vacuum step of a blank, which is the same stack with a layer of HfO₂, less this stack's. The blank's layer has as many cations as this one. What HSE06 adds to the blank is taken from a blank with eight. No cell was tested for whether bonds still join the silica to the hafnia.", "check_against_measurements": "At this dose the method failed its check. With La, Al and Y, mean shifts from the blank were 0.37 V off, where predicting no shift gives 0.29, though the three came out in the measured order. From the stack with no layer, which wasn't the check's zero, they were 0.20 V off. The measured values were interpolated or scaled from other doses, and the other elements and quantities are unchecked at this one. Measured with Ta alone, in other stacks: about +0.1 V from a cap of unknown dose (Sato et al., VLSI Symposium 2008). No measured shift was compared for Zr.", "limits": "There is no silicon channel, gate metal or fixed charge, and the layer was put at the interface by hand. The potentials have no explicit long-range electrostatics. PET-MAD's energies favour large dipoles more than r²SCAN's do, so it probably exaggerates differences between layers. The slab's free faces can set its gap. The melt's height is fixed by an assumed volume for each oxide, which the added thickness mostly repeats.", "note": "This is one small glass. Its step scatters from glass to glass by 0.6 to 1.2 V, depending on the layer, so only the mean of many is a prediction. A state's shares are as the DFT code divides it among the atoms, and another division would give other shares.", "zero_of_the_shifts": "The blank only adds HfO₂ to HfO₂, which should shift nothing, yet its vacuum step lies 0.41 ± 0.05 V from that of the stack with no layer, for an unknown cause. So the zero of these shifts is unsure by about that much, and those from the blank were mostly more negative than the measured ones. This layer's mean shift is negative from the blank and positive from the stack with no layer, so the calculation doesn't show which way it moves a threshold.", "threshold_shift_of_all_cells_V": {"mean": -0.177, "standard_error": 0.065, "cells": 128, "mean_from_the_stack_with_no_layer": 0.232}, "r2SCAN": {"vacuum_step_hafnia_less_silica_eV": -0.689, "slab_gap_eV": 3.629, "highest_filled_state_shares": {"Si": 0.0, "O": 0.95, "Hf": 0.05, "Zr": 0.0, "Ta": 0.0}, "lowest_empty_state_shares": {"Si": 0.01, "O": 0.32, "Hf": 0.03, "Zr": 0.04, "Ta": 0.6}, "threshold_shift_V": -1.109, "largest_force_left_eV_per_angstrom": 0.083, "dopants": {"Ta": {"effective_coordination_number": 5.12, "oxygen_bond_angstrom": 1.949, "share_of_its_oxygens_on_Si": 0.31, "share_of_its_oxygens_on_Hf": 0.35}, "Zr": {"effective_coordination_number": 5.25, "oxygen_bond_angstrom": 2.09, "share_of_its_oxygens_on_Si": 0.15, "share_of_its_oxygens_on_Hf": 0.63}}, "Si_O_Si_bridges": 42, "oxygens_on_one_Si": 12, "O_O_bonds": 0}, "structure_from_the_learned_potentials": {"cell_angstrom": [10.5, 10.5, 32.0], "elements": "Si O Si O O O O Si Si Si O Si Si O O O O O Si O O O Si Si O O Si O O Si Si O Si O O O O O Si O O Si O O O O O Si Si O O O O Si Si O O O O O O Si Si O O O O Si O Si O O O Hf Hf O Hf Hf O Hf Hf O O O O O O O O O Hf Hf Hf O O O O O O O Hf Hf Hf Hf O O O O Hf O O O Hf O O Hf O O O O O Hf O O O O O Hf O O O O Hf O Hf Hf Hf Hf O O O O O Hf Zr O O O O Zr O Zr O O O O Zr O O O O O Ta O O Zr O O O O Ta Ta Ta Zr O O O O Ta O O O Ta", "tags": "111110010000110110011101010101100001001110000101001011000001110010111011222111211211211111222111121211121212111112122212112122121112111112111221111111111111111111111111111111111111111", "positions_angstrom": [[6.088, 6.232, 9.904], [7.784, 8.754, 16.04], [1.0, 4.117, 11.03], [0.424, 10.409, 12.668], [7.211, 0.296, 10.254], [4.228, 0.771, 6.422], [3.615, 0.023, 8.776], [0.743, 7.028, 10.298], [8.544, 1.323, 6.538], [1.654, 8.799, 7.042], [7.317, 7.693, 6.519], [6.32, 3.353, 6.574], [8.648, 4.058, 11.365], [7.712, 3.325, 10.258], [10.498, 6.438, 8.963], [6.424, 6.735, 11.408], [8.765, 5.649, 11.318], [3.289, 8.769, 6.873], [4.272, 9.977, 7.391], [4.806, 7.108, 9.449], [3.3, 1.136, 16.525], [9.038, 7.713, 13.922], [1.027, 1.058, 6.253], [6.2, 3.19, 9.602], [3.034, 5.487, 8.439], [5.372, 2.085, 10.464], [7.544, 6.204, 7.162], [0.184, 8.38, 11.006], [8.376, 9.32, 8.402], [6.168, 0.938, 11.307], [6.626, 3.124, 13.317], [3.107, 3.1, 7.548], [0.102, 6.146, 7.383], [7.594, 2.522, 5.989], [7.888, 10.376, 6.122], [9.077, 10.386, 14.456], [9.104, 5.886, 6.855], [1.35, 9.315, 8.584], [0.432, 9.997, 11.134], [9.736, 0.194, 10.332], [0.843, 5.725, 11.271], [2.081, 4.222, 8.083], [1.308, 1.248, 7.859], [0.946, 4.78, 7.076], [2.177, 1.953, 5.475], [10.095, 3.363, 11.34], [8.712, 1.345, 8.182], [5.348, 9.857, 13.621], [7.343, 9.203, 7.122], [6.665, 4.953, 6.581], [7.941, 4.056, 12.919], [1.139, 9.95, 5.995], [5.216, 10.354, 12.059], [3.431, 6.338, 9.765], [8.544, 0.18, 9.306], [5.803, 9.532, 7.514], [6.145, 2.661, 8.052], [0.892, 7.412, 6.734], [7.179, 6.339, 8.74], [5.433, 4.005, 12.606], [1.432, 3.745, 9.51], [0.037, 0.494, 14.093], [2.012, 0.276, 8.97], [4.918, 3.121, 5.737], [2.283, 7.422, 10.003], [10.025, 1.533, 5.893], [1.723, 0.327, 10.549], [8.228, 9.036, 14.511], [3.605, 5.534, 11.201], [3.613, 2.255, 6.248], [5.596, 4.668, 9.776], [6.912, 1.73, 12.54], [2.059, 9.561, 24.676], [9.065, 7.89, 25.806], [0.326, 5.453, 24.198], [2.145, 0.92, 21.712], [9.056, 2.505, 23.662], [2.396, 4.696, 17.891], [9.075, 4.464, 24.704], [4.019, 3.993, 21.112], [5.654, 7.514, 21.963], [7.316, 6.645, 25.934], [7.08, 5.898, 22.188], [7.327, 1.199, 23.467], [5.563, 1.498, 25.381], [1.926, 6.257, 16.556], [7.585, 8.159, 21.019], [6.984, 5.313, 17.588], [2.652, 9.169, 20.34], [5.605, 2.801, 21.584], [3.806, 0.162, 25.213], [7.307, 0.162, 25.225], [5.563, 7.898, 25.8], [5.835, 9.57, 21.713], [3.804, 3.486, 23.188], [4.119, 5.715, 18.26], [8.024, 0.006, 18.817], [3.818, 9.084, 26.516], [10.489, 8.761, 16.442], [9.066, 1.494, 25.396], [1.028, 10.43, 20.374], [5.513, 4.049, 18.192], [3.914, 10.281, 21.735], [3.826, 5.456, 24.196], [3.907, 5.871, 22.078], [2.065, 1.498, 25.378], [9.105, 6.614, 16.881], [2.054, 6.991, 24.0], [8.972, 5.216, 18.409], [4.026, 0.98, 23.367], [0.074, 9.841, 18.612], [8.985, 2.872, 21.557], [1.967, 2.413, 23.435], [5.576, 4.47, 24.693], [8.922, 5.229, 20.497], [0.305, 0.16, 25.224], [5.556, 6.99, 23.994], [3.815, 6.643, 25.937], [10.32, 1.323, 16.917], [0.311, 9.08, 26.525], [4.704, 7.411, 16.502], [9.018, 8.637, 17.904], [7.305, 9.083, 26.525], [1.245, 0.114, 15.1], [2.075, 4.468, 24.695], [0.316, 6.639, 25.943], [7.329, 3.633, 23.222], [7.331, 5.454, 24.196], [0.313, 3.599, 23.114], [4.796, 9.71, 18.18], [2.326, 6.668, 19.766], [5.565, 9.563, 24.664], [7.281, 3.989, 21.148], [4.81, 0.723, 20.135], [0.159, 3.898, 20.947], [9.279, 7.203, 21.287], [5.641, 2.547, 23.686], [2.062, 7.893, 25.805], [0.489, 4.582, 18.935], [3.728, 8.403, 22.459], [0.226, 1.154, 23.439], [9.068, 6.987, 23.998], [9.059, 9.557, 24.679], [2.12, 7.406, 21.641], [3.655, 7.69, 18.575], [9.554, 7.244, 19.275], [10.351, 4.894, 14.962], [7.079, 8.061, 18.3], [5.176, 0.577, 14.643], [0.183, 6.84, 15.498], [2.589, 8.818, 16.891], [6.677, 6.972, 16.468], [9.194, 3.558, 17.129], [3.571, 3.004, 14.128], [2.079, 3.626, 12.132], [5.055, 7.764, 20.003], [6.384, 9.456, 19.682], [4.245, 8.705, 14.04], [0.459, 5.947, 22.024], [6.841, 9.104, 13.641], [0.34, 8.611, 21.395], [2.064, 3.53, 21.31], [10.485, 3.189, 15.772], [6.317, 2.966, 14.873], [2.198, 0.567, 18.651], [9.109, 1.742, 18.538], [5.672, 4.783, 20.085], [1.566, 7.794, 14.401], [4.207, 3.911, 16.574], [5.552, 2.006, 17.543], [1.284, 10.233, 16.966], [4.545, 2.273, 15.527], [3.624, 4.518, 12.827], [7.701, 6.419, 12.877], [6.79, 6.213, 14.624], [3.536, 5.903, 14.116], [7.751, 3.289, 19.153], [3.66, 3.227, 19.094], [3.254, 7.522, 15.144], [1.614, 3.401, 16.555], [0.03, 1.814, 19.892], [10.356, 2.104, 14.205], [4.11, 0.974, 18.361]]}, "structure_after_r2SCAN": {"cell_angstrom": [10.5, 10.5, 32.0], "elements": "Si O Si O O O O Si Si Si O Si Si O O O O O Si O O O Si Si O O Si O O Si Si O Si O O O O O Si O O Si O O O O O Si Si O O O O Si Si O O O O O O Si Si O O O O Si O Si O O O Hf Hf O Hf Hf O Hf Hf O O O O O O O O O Hf Hf Hf O O O O O O O Hf Hf Hf Hf O O O O Hf O O O Hf O O Hf O O O O O Hf O O O O O Hf O O O O Hf O Hf Hf Hf Hf O O O O O Hf Zr O O O O Zr O Zr O O O O Zr O O O O O Ta O O Zr O O O O Ta Ta Ta Zr O O O O Ta O O O Ta", "tags": "111110010000110110011101010101100001001110000101001011000001110010111011222111211211211111222111121211121212111112122212112122121112111112111221111111111111111111111111111111111111111", "positions_angstrom": [[6.086, 6.204, 9.894], [7.7, 8.513, 15.938], [0.974, 4.063, 11.018], [0.421, 10.239, 12.623], [7.183, 0.25, 10.206], [4.228, 0.771, 6.422], [3.615, 0.023, 8.776], [0.732, 6.978, 10.31], [8.544, 1.323, 6.538], [1.654, 8.799, 7.042], [7.317, 7.693, 6.519], [6.32, 3.353, 6.574], [8.623, 3.888, 11.358], [7.687, 3.141, 10.268], [10.498, 6.438, 8.963], [6.392, 6.746, 11.384], [8.653, 5.479, 11.252], [3.289, 8.769, 6.873], [4.272, 9.977, 7.391], [4.793, 7.064, 9.442], [3.223, 0.882, 16.397], [8.989, 7.51, 13.842], [1.027, 1.058, 6.253], [6.181, 3.124, 9.613], [3.034, 5.487, 8.439], [5.308, 2.013, 10.432], [7.544, 6.204, 7.162], [0.13, 8.338, 10.936], [8.376, 9.32, 8.402], [6.102, 0.835, 11.248], [6.607, 2.985, 13.292], [3.107, 3.1, 7.548], [0.102, 6.146, 7.383], [7.594, 2.522, 5.989], [7.888, 10.376, 6.122], [8.999, 10.173, 14.357], [9.104, 5.886, 6.855], [1.35, 9.315, 8.584], [0.422, 9.94, 11.078], [9.724, 0.197, 10.338], [0.774, 5.666, 11.276], [2.081, 4.222, 8.083], [1.308, 1.248, 7.859], [0.946, 4.78, 7.076], [2.177, 1.953, 5.475], [10.091, 3.26, 11.286], [8.712, 1.345, 8.182], [5.315, 9.642, 13.486], [7.343, 9.203, 7.122], [6.665, 4.953, 6.581], [7.973, 3.847, 12.922], [1.139, 9.95, 5.995], [5.181, 10.189, 11.944], [3.427, 6.298, 9.787], [8.544, 0.18, 9.306], [5.803, 9.532, 7.514], [6.145, 2.661, 8.052], [0.892, 7.412, 6.734], [7.179, 6.339, 8.74], [5.487, 3.95, 12.575], [1.432, 3.73, 9.497], [-0.042, 0.296, 14.023], [2.012, 0.276, 8.97], [4.918, 3.121, 5.737], [2.278, 7.374, 10.062], [10.025, 1.533, 5.893], [1.71, 0.308, 10.543], [8.161, 8.82, 14.425], [3.599, 5.43, 11.174], [3.613, 2.255, 6.248], [5.646, 4.625, 9.793], [6.822, 1.586, 12.506], [1.978, 9.159, 24.464], [8.984, 7.488, 25.594], [0.245, 5.051, 23.986], [2.077, 0.572, 21.534], [8.972, 2.102, 23.452], [2.316, 4.457, 17.749], [8.994, 4.061, 24.492], [3.943, 3.605, 20.921], [5.567, 7.122, 21.754], [7.235, 6.242, 25.722], [7.006, 5.516, 21.994], [7.251, 0.801, 23.263], [5.483, 1.095, 25.169], [1.823, 6.023, 16.469], [7.481, 7.785, 20.855], [6.912, 5.043, 17.456], [2.531, 8.794, 20.138], [5.538, 2.422, 21.388], [3.726, -0.24, 25.001], [7.227, -0.241, 25.013], [5.482, 7.496, 25.588], [5.739, 9.19, 21.559], [3.718, 3.082, 22.983], [4.067, 5.412, 18.111], [7.935, -0.314, 18.681], [3.737, 8.682, 26.304], [10.399, 8.52, 16.322], [8.985, 1.091, 25.184], [0.932, 10.078, 20.247], [5.451, 3.76, 18.019], [3.822, 9.882, 21.548], [3.745, 5.054, 23.984], [3.826, 5.479, 21.879], [1.984, 1.095, 25.166], [9.024, 6.358, 16.748], [1.974, 6.589, 23.788], [8.9, 4.942, 18.262], [3.955, 0.579, 23.166], [-0.029, 9.57, 18.49], [8.886, 2.482, 21.356], [1.885, 2.028, 23.242], [5.495, 4.068, 24.481], [8.837, 4.879, 20.337], [0.224, -0.243, 25.012], [5.475, 6.588, 23.782], [3.735, 6.24, 25.725], [10.268, 1.074, 16.794], [0.23, 8.677, 26.313], [4.612, 7.166, 16.395], [8.939, 8.346, 17.796], [7.224, 8.68, 26.313], [1.175, -0.095, 15.006], [1.994, 4.065, 24.483], [0.235, 6.237, 25.731], [7.25, 3.233, 23.027], [7.25, 5.052, 23.984], [0.229, 3.195, 22.902], [4.718, 9.432, 18.023], [2.229, 6.276, 19.555], [5.484, 9.16, 24.452], [7.202, 3.617, 20.964], [4.721, 0.37, 19.994], [0.075, 3.509, 20.738], [9.174, 6.839, 21.162], [5.561, 2.146, 23.482], [1.981, 7.491, 25.593], [0.386, 4.257, 18.761], [3.626, 8.002, 22.252], [0.139, 0.741, 23.223], [8.988, 6.584, 23.786], [8.978, 9.155, 24.467], [2.013, 7.012, 21.439], [3.551, 7.406, 18.406], [9.472, 6.933, 19.147], [10.275, 4.69, 14.809], [7.008, 7.757, 18.177], [5.167, 0.324, 14.552], [0.116, 6.613, 15.379], [2.511, 8.569, 16.707], [6.588, 6.715, 16.377], [9.089, 3.297, 16.96], [3.625, 2.75, 13.942], [2.039, 3.544, 12.112], [4.958, 7.443, 19.809], [6.286, 9.145, 19.535], [4.189, 8.505, 13.883], [0.382, 5.578, 21.838], [6.794, 8.875, 13.522], [0.244, 8.254, 21.258], [1.98, 3.191, 21.095], [10.392, 2.995, 15.627], [6.282, 2.763, 14.838], [2.118, 0.256, 18.518], [9.011, 1.428, 18.382], [5.589, 4.431, 19.921], [1.494, 7.569, 14.28], [4.111, 3.634, 16.434], [5.487, 1.707, 17.37], [1.179, 10.0, 16.855], [4.5, 2.005, 15.404], [3.632, 4.367, 12.781], [7.632, 6.262, 12.82], [6.701, 5.99, 14.531], [3.484, 5.702, 14.082], [7.66, 2.956, 18.971], [3.616, 2.844, 18.925], [3.189, 7.382, 15.028], [1.529, 3.183, 16.386], [-0.048, 1.492, 19.722], [10.241, 1.896, 14.083], [4.028, 0.708, 18.219]]}, "run_times": ["melt and quench of 2 cells with the learned potential PET-MAD, 64 runs (183 atoms): 2,191 to 5,471 s each on 4 vCPUs (AMD EPYC, Intel Xeon).", "r²SCAN relaxation, 128 runs (183 atoms): 156 to 1,100 s each on 16 vCPUs (AMD EPYC, Intel Xeon).", "HSE06 single point, 4 runs (183 atoms): 549 to 808 s each on 16 vCPUs (AMD EPYC)."]}